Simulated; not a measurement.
{"series": "cyclo[C(CH2CH3)(O)CHCHCHCHCH]*, on the clean faces of conductors", "what_changes": "the face", "about": "These values are gathered from the members' own records, and the series may have further members that aren't given here. A pair of members is compared in the methods that have both. The methods disagree on it if two put it in opposite orders, each by more than any stated margin, and it's otherwise too close to tell if one is within that margin. Signs are counted likewise. A percentage is null where the mean size is within the margin. Agreement between methods doesn't show that they're right.", "quantities": [{"quantity": "the energy of 8 CH4(g) + H2O(g) → cyclo[C(CH2CH3)(O)CHCHCHCHCH]* + 12 H2(g), in eV", "methods_and_checks": ["Plane-wave PAW DFT. rev-vdW-DF2 made the structures and vibrations, from starts that learned potentials proposed, and r²SCAN+rVV10, optB88-vdW and RPBE are single points on those structures. optB88-vdW is close kin to rev-vdW-DF2, so their agreement shows little, and RPBE has no dispersion, so it binds large fragments too weakly. A star marks what is adsorbed. Each fragment is alone in its cell on a clean face, where a film that grows is crowded and rough. Energies are electronic, with no zero-point energy unless they say so. Against 9 binding energies of H, O and small molecules on Ru, Rh and Ir, derived from measurements, the mean absolute error was 0.33 eV (29% of the mean size) in rev-vdW-DF2, 0.49 (43%) in r²SCAN+rVV10, 0.33 (29%) in optB88-vdW and 0.29 (25%) in RPBE. In rev-vdW-DF2, all of them were too strong. RPBE's error is mostly that of NH₃ and two alkanes, which it binds too weakly or not at all. In rev-vdW-DF2, 7 differences between them of over 0.2 eV (0.61 on average) were 25% off, and 100% had the right sign. So rev-vdW-DF2 missed our pass mark (0.2 eV and 25%, with differences under 50% off and 85% right in sign). Trends between faces are barely tested. No measured case had a halogen, a precursor or a large ligand, or was on Mo or a compound."], "members": [{"member": "Mo(110)", "rev-vdW-DF2": 4.84, "r²SCAN+rVV10": 5.6, "optB88-vdW": 4.88, "RPBE": 8.12}, {"member": "Mo(321)", "rev-vdW-DF2": 4.59, "r²SCAN+rVV10": 5.26, "optB88-vdW": 4.62, "RPBE": 7.71}, {"member": "Ru(0001)", "rev-vdW-DF2": 5.63, "r²SCAN+rVV10": 6.34, "optB88-vdW": 5.68, "RPBE": 8.97}], "agreement": {"margin": 0.05, "all methods but RPBE": {"on_each_member's_sign": {"agree": 3, "disagree": 0}, "on_each_pair's_order": {"agree": 3, "disagree": 0}}, "all methods": {"on_each_member's_sign": {"agree": 3, "disagree": 0}, "on_each_pair's_order": {"agree": 3, "disagree": 0}}, "r²SCAN+rVV10 against rev-vdW-DF2": {"on_each_member's_sign": {"agree": 3, "disagree": 0}, "on_each_pair's_order": {"agree": 3, "disagree": 0}, "mean_difference": 0.713, "mean_absolute_difference_as_percent_of_the_mean_size": 14.2, "mean_absolute_difference_in_changes_between_members_as_percent_of_their_mean_size": 8.7}, "optB88-vdW against rev-vdW-DF2": {"on_each_member's_sign": {"agree": 3, "disagree": 0}, "on_each_pair's_order": {"agree": 3, "disagree": 0}, "mean_difference": 0.04, "mean_absolute_difference_as_percent_of_the_mean_size": 0.8, "mean_absolute_difference_in_changes_between_members_as_percent_of_their_mean_size": 1.9}, "RPBE against rev-vdW-DF2": {"on_each_member's_sign": {"agree": 3, "disagree": 0}, "on_each_pair's_order": {"agree": 3, "disagree": 0}, "mean_difference": 3.25, "mean_absolute_difference_as_percent_of_the_mean_size": 64.7, "mean_absolute_difference_in_changes_between_members_as_percent_of_their_mean_size": 21.2}}}]}